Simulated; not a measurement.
{"formula": "Tl2WF6", "space_group": "P2_1/c", "property": "magnetic ground state among collinear orders", "method": {"name": "r²SCAN+U (U = 3 eV on W)", "program": "dft", "known_error": "On oxides and halides with a U in our tests, it told rightly whether a magnet has a net moment or is an antiferromagnet in 158 of 184, missed measured ordered moments by 0.3 μB on average, and gave an order to 10 of 11 that really have none. Its competing phases and elements may have used any of our builds. Put on one zero, their energies agreed within 0.13 meV per atom in nine of ten, but about one magnetic run in fifty ended in another state."}, "notes": ["The moments are spins alone, and a site's is that within a sphere whose radius is about 0.4 of its atom's shortest bond. That holds only a third to three quarters of a 4d or 5d ion's spin.", "A label such as F3 counts that element's sites, in the structure's order.", "The values with spin–orbit coupling rest on a further run, with no atom moved and the spins started along c. All the others leave it out.", "The gap in r²SCAN+U may be too narrow, but a U on Mo or W can also open a gap in a crystal that is really a metal.", "The magnetic orders were compared without spin–orbit coupling, which is strong on W, and can change which is lowest."], "caution": "Some of these results are doubtful; see the notes after them.", "values": {"magnetic_order": "ferromagnetic", "kind_of_order_is_decided_in_this_method": false, "net_moment_μB_per_formula_unit": 2.0, "magnetisation_T": 0.14, "site_moments_μB": {"W": 0.93, "F3": 0.04}, "with_spin_orbit": {"sizes_of_spin_moments_μB": {"W": 0.91}, "net_spin_moment_μB_per_formula_unit": 1.96}, "without_it_on_the_same_k_points": {"sizes_of_spin_moments_μB": {"W": 0.93}, "net_spin_moment_μB_per_formula_unit": 2.0}}, "structure": {"cell": {"a": 6.219, "b": 7.797, "c": 7.965, "beta": 118.02}, "sites": [["Tl", "4e", 0.3186, 0.0622, 0.6883], ["W", "2a", 0, 0, 0], ["F", "4e", 0.1052, 0.0437, 0.2689], ["F", "4e", 0.1878, 0.7132, 0.5674], ["F", "4e", 0.3071, 0.1161, 0.0242]], "relaxed_in": "r²SCAN+U (U = 3 eV on W)", "starting_structure": "a calculated one from the Alexandria database"}, "ground_state": {"method": "r²SCAN+U", "program": "dft", "energy_above_hull_meV_per_atom": 0}, "notes_on_the_results": {"notes": ["The lowest orders that were compared lie within 1 meV per magnetic atom of each other, so in this method the crystal would order only below about 10 K, if at all, unless other pairs of spins couple more strongly.", "The lowest calculated mixture of competing phases rests on the fitted energy of W, with which that metal's compounds are usually off by 0.1 eV for each of its atoms, and seldom by over 0.3. Alloys and other metal-rich compounds of W are left out in r²SCAN+U, and one of them might lower the mixture.", "The magnetic order is undecided, since the lowest states are too close to rank with confidence. One of them has opposed spins and no net moment, and the values are for another.", "This is the lowest state found from nine collinear starts. With the full k-points, and relaxed only where that promised a gain, the best other state, in which the share of W–W pairs that are opposed is half at 5.57 Å, none at 6.22 Å and none at 7.46 Å, lies within 0.1 meV per W of it. The gap depends on the order: in r²SCAN+U and on the same k-points, another state, with opposed spins and no net moment, has a gap that is 0.06 eV wider.", "The electrons with a U may settle in several states, and this is the lowest that a search found in this cell."]}}